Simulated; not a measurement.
{"reaction": "W(NtBu)2Et2 → W(NtBu)2HEt + C2H4", "what": "β-Hydride elimination from Et in bis(tert-butylimido)diethyltungsten, in the gas", "ligands": {"NtBu": "tert-butylimido", "Et": "ethyl"}, "about": "Each species is calculated as one uncharged molecule in vacuum, in its lowest form found, whatever its form in a real solid, liquid or vapour. Molecules are chosen to fill series, and some have never been made.", "series": ["β-Hydride elimination from X in W(NtBu)2X2, in the gas"], "method": {"program": "The DFT code, in Gaussian basis sets, with all electrons and scalar relativity (X2C).", "structures": "Shapes, conformers and spins were searched with the learned potential OrbMol-v2. The lowest few of each spin were then relaxed in PBE0-D3(BJ), which also gave the harmonic vibrations. That used x2c-TZVPPall on C and H, and the energies' basis on other atoms.", "energies": "Single points on those structures, each with a search for lower electronic states, in x2c-TZVPPall (quadruple zeta from K on) with added diffuse functions, and with no counterpoise correction. Open shells are unrestricted, and so is a singlet where that lowers it. Each species has the spin that is lowest in ωB97M-V, which is the main method. ωB97M(2) is a double hybrid.", "CCSD(T)": "On restricted Hartree–Fock orbitals, in x2c-TZVPPall, plus MP2's change on going to x2c-QZVPPall with added diffuse functions. Hf to Hg instead have cc-pwCVTZ-PP and cc-pwCVQZ-PP, with core potentials. The valence is correlated, with any shells just under it, and the rest is frozen. It isn't extrapolated to a complete basis.", "thermal_terms": "An ideal gas at 1 bar, of rigid rotors with PBE0-D3(BJ)'s unscaled harmonic vibrations. The entropy of modes under about 100 cm⁻¹ is damped by Grimme's formula. Only one conformer counts, so entropies and free energies of floppy molecules are rough. All the methods share these terms, and the spin–orbit shift.", "charges_and_bond_orders": "Intrinsic charges and spin populations come from the DFT code's own form of intrinsic atomic orbitals, and bond orders are Wiberg–Mayer indices in similar orbitals.", "spin_orbit_coupling": "Its shift is that of self-consistent two-component PBE0, in a triple-zeta basis with spin–orbit core potentials on heavy atoms. A light degenerate radical has its first-order lowering instead, and a free F, Cl or Br atom has its hydride's shift plus that lowering (an atom's from the DFT code's built-in PBE atom)."}, "check_against_measurements": "This kind of step is unchecked, as the check had no such case. On 16 measured enthalpies of reductive elimination (of H2, CH4, SiH4 or a halogen, mostly from groups 13 and 14), ωB97M-V is off by a mean of 11 kJ/mol (3.7%), and passes the marks that were set beforehand.", "check_of_the_search": "Of 139 random reactions that were searched again, with 2.5 times the effort and other random starts, 0 of 263 species and 2 of 32 saddles came out over 4 kJ/mol lower. The largest fall in a barrier was 41 kJ/mol (13%). The reaction enthalpies moved by a mean of 0.1 kJ/mol (0.04%). That leaves out 1 whose repeat hadn't ended.", "products_less_reactants": {"enthalpy_at_298_K_kJ_per_mol": {"ωB97M-V": 113.4, "PBE0-D3(BJ)": 128.2, "r²SCAN-D4": 122.9, "ωB97M(2)": 113.5, "CCSD(T)": 110.5}, "agreement": "The 5 values agree on its sign. They span 18 kJ/mol, or 16% of ωB97M-V's.", "its_parts_kJ_per_mol": {"ωB97M-V electronic energy": 126.7, "spin–orbit shift": 1.0, "PBE0-D3(BJ) zero-point energy": -14.1, "heating to 298 K": -0.2}, "PBE0-D3(BJ)_entropy_at_298_K_J_per_mol_K": 152, "ωB97M-V_Gibbs_energy_at_1_bar_kJ_per_mol": {"298 K": 68, "500 K": 35, "700 K": 3}, "D3(BJ)_dispersion's_part_of_PBE0's_value_kJ_per_mol": 15.6}, "barrier": {"path": "One step, in the reactant's spin, in which a hydrogen moves from the ligand's β carbon to the centre, through a four-membered ring. No other mechanism was searched, and one may be faster.", "no_result": "The learned potential OrbMol-v2 found a saddle point, but neither PBE0-D3(BJ) nor ωB97M-V gave one from it that joins these reactants and products. That doesn't show that there is none."}, "species": [{"species": "W(NtBu)2Et2", "name": "bis(tert-butylimido)diethyltungsten", "formula": "C12H28N2W", "spin": "singlet", "starts_relaxed": {"by the learned potential": 64, "by DFT, until clearly higher": 2}, "in_PBE0-D3(BJ)": {"bonds_to_the_centre": [{"ligand": "NtBu", "count": 2, "distances_Å": {"W–N": 1.746}, "bond_order": 1.9, "relaxed_force_constant_N_per_m": 750, "ligand's_intrinsic_charge_e": -0.39}, {"ligand": "Et", "count": 2, "distances_Å": {"W–C": 2.124}, "bond_order": 0.81, "relaxed_force_constant_N_per_m": 225, "ligand's_intrinsic_charge_e": -0.32}], "angles_degrees": {"C–W–C": [114], "C–W–N": [106, 107, 108], "N–W–N": [115]}, "centre's_charge_e": {"intrinsic": 1.4, "Bader": 2.32}, "dipole_moment_D": 0.35, "highest_filled_level_eV": -6.48, "orbital_gap_eV": 5.38, "zero_point_energy_kJ_per_mol": 1002.2, "entropy_at_298_K_J_per_mol_K": 642, "strongest_harmonic_infrared_bands_[cm⁻¹,km/mol]": [[1307, 396], [1362, 160], [3023, 94], [3048, 154], [3133, 277]], "atoms_Å": "W 0.000 0.000 0.000; C 3.548 0.891 -1.814; C 2.902 -0.321 -1.142; C 2.720 -1.443 -2.162; C 3.772 -0.799 0.019; N 1.624 0.082 -0.635; H 3.663 1.705 -1.097; H 2.926 1.244 -2.637; H 4.533 0.631 -2.208; H 2.261 -2.313 -1.692; H 2.074 -1.114 -2.977; H 3.683 -1.744 -2.580; H 3.889 -0.004 0.756; H 3.310 -1.656 0.512; H 4.762 -1.093 -0.337; C -0.835 -3.572 -1.169; C -0.672 -3.051 0.258; C 0.606 -3.610 0.880; C -1.880 -3.455 1.102; N -0.608 -1.620 0.230; H -0.908 -4.662 -1.175; H 0.017 -3.277 -1.782; H -1.739 -3.160 -1.620; H 1.475 -3.324 0.285; H 0.739 -3.217 1.889; H 0.565 -4.700 0.932; H -1.775 -3.075 2.119; H -1.973 -4.543 1.144; H -2.795 -3.043 0.675; C -1.436 1.069 2.401; C 0.006 0.918 1.915; H -1.882 0.099 2.625; H -2.077 1.554 1.656; H -1.497 1.683 3.305; H 0.487 1.897 1.801; H 0.607 0.363 2.639; C -0.897 2.455 -1.456; C -1.253 0.969 -1.415; H -0.889 2.909 -0.459; H 0.093 2.612 -1.888; H -1.616 3.029 -2.049; H -2.288 0.822 -1.083; H -1.183 0.521 -2.409"}}, {"species": "W(NtBu)2HEt", "name": "bis(tert-butylimido)(ethyl)hydridotungsten", "formula": "C10H24N2W", "spin": "singlet", "starts_relaxed": {"by the learned potential": 40, "by DFT, until clearly higher": 2}, "in_PBE0-D3(BJ)": {"bonds_to_the_centre": [{"ligand": "NtBu", "count": 2, "distances_Å": {"W–N": 1.743}, "bond_order": 1.91, "relaxed_force_constant_N_per_m": 765, "ligand's_intrinsic_charge_e": -0.37}, {"ligand": "H", "count": 1, "distances_Å": {"W–H": 1.727}, "bond_order": 0.75, "relaxed_force_constant_N_per_m": 216, "ligand's_intrinsic_charge_e": -0.25}, {"ligand": "Et", "count": 1, "distances_Å": {"W–C": 2.127}, "bond_order": 0.77, "relaxed_force_constant_N_per_m": 244, "ligand's_intrinsic_charge_e": -0.24}], "angles_degrees": {"C–W–H": [122], "C–W–N": [108], "H–W–N": [102], "N–W–N": [114]}, "centre's_charge_e": {"intrinsic": 1.23, "Bader": 2.23}, "dipole_moment_D": 1.19, "highest_filled_level_eV": -6.79, "orbital_gap_eV": 6.36, "zero_point_energy_kJ_per_mol": 854.0, "entropy_at_298_K_J_per_mol_K": 576, "strongest_harmonic_infrared_bands_[cm⁻¹,km/mol]": [[1307, 391], [1364, 128], [3049, 154], [3132, 156], [3137, 125]], "atoms_Å": "W 0.000 0.000 0.000; C 3.556 1.258 -1.554; C 2.579 0.107 -1.786; C 2.085 0.122 -3.231; C 3.258 -1.225 -1.475; N 1.459 0.285 -0.910; H 3.901 1.261 -0.519; H 4.425 1.162 -2.209; H 3.071 2.213 -1.757; H 1.377 -0.690 -3.399; H 1.580 1.064 -3.448; H 2.922 0.006 -3.923; H 3.585 -1.250 -0.435; H 2.565 -2.051 -1.636; H 4.129 -1.371 -2.119; C 0.167 -3.852 0.119; C -0.835 -2.961 -0.613; C -0.616 -3.050 -2.121; C -2.261 -3.384 -0.266; N -0.650 -1.608 -0.179; H 1.188 -3.544 -0.112; H 0.041 -4.895 -0.178; H 0.024 -3.778 1.198; H -0.776 -4.072 -2.473; H 0.402 -2.752 -2.375; H -1.307 -2.387 -2.643; H -2.441 -4.416 -0.576; H -2.980 -2.737 -0.771; H -2.428 -3.309 0.809; H -1.156 0.955 -0.858; C -0.599 1.414 2.018; C 0.434 0.312 2.059; H -0.195 2.407 2.211; H -1.081 1.548 0.985; H -1.465 1.233 2.652; H 0.172 -0.512 2.714; H 1.441 0.662 2.266"}}, {"species": "C2H4", "name": "ethylene", "formula": "C2H4", "smiles": "C=C", "spin": "singlet"}], "run_times": ["search over shapes, conformers and spins, with the learned potential OrbMol-v2, 3 runs (6 to 43 atoms): 14 to 1,003 s each on 4 vCPUs (AMD EPYC, Intel Xeon).", "PBE0-D3(BJ) relaxations and vibrations, in the DFT code, 2 runs (37 to 43 atoms): 1,081 to 1,563 s each on 16 vCPUs (AMD EPYC).", "single points in four functionals, with PBE0's charges and bond orders, in the DFT code, 2 runs (37 to 43 atoms): 339 to 437 s each on 16 vCPUs (AMD EPYC).", "PBE0-D3(BJ) relaxations and vibrations, in the DFT code (6 atoms): 10 s on 4 vCPUs (AMD EPYC).", "single points in four functionals, with PBE0's charges and bond orders, in the DFT code (6 atoms): 17 s on 4 vCPUs (AMD EPYC).", "PBE0 single points without and with spin–orbit coupling, in the DFT code, 2 runs (37 to 43 atoms): 41 to 44 s each on 16 vCPUs (AMD EPYC).", "CCSD(T) in a triple-zeta basis, and MP2 in a quadruple-zeta one, in the DFT code, 2 runs (37 to 43 atoms): 91 to 217 s each on one H200.", "PBE0 single points without and with spin–orbit coupling, in the DFT code (6 atoms): 3 s on 4 vCPUs (AMD EPYC).", "CCSD(T) in a triple-zeta basis, and MP2 in a quadruple-zeta one, in the DFT code (6 atoms): 5 s on 4 vCPUs (AMD EPYC).", "search for the saddle point, with the learned potential OrbMol-v2 (43 atoms): 1,996 s on 4 vCPUs (AMD EPYC).", "PBE0-D3(BJ) saddle search and vibrations, in the DFT code (43 atoms): 2,036 s on 16 vCPUs (AMD EPYC).", "ωB97M-V saddle search, relaxations and vibrations, in the DFT code (43 atoms): 184 s on one H200."]}